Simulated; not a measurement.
{"material": "Ir(111) on LaOBr(001) (matlockite structure)", "family": "metal films on oxides and halides", "design": {"metal": "Ir(111)", "substrate": "LaOBr(001)"}, "interface": "Ir(111) on LaOBr(001) (matlockite structure)", "metal_structure": "fcc", "model": "A clean film on a clean face, at 0 K. It is strained to a common cell with at least six of its atoms to a layer, and never to a smaller one or a multiple of that, even where the two lattices match, so it usually meets the face at many different sites. The work of adhesion is the work to part them, or twice the metal's surface energy if that is less. The contact angle follows from it by the Young–Dupré equation.", "method": "r²SCAN+rVV10 with PAW, in the DFT code. The learned potential PET-MAD searched for the face's reconstruction and the film's placing, and DFT relaxed the lowest that it found, with the ceramic's lower half held and the film's outer layers rigid. There is no dipole correction. Each material's crystal, the ceramic's surface energy and the metal's were calculated once beforehand, and aren't among this design's timed runs. The crystals are from the DFT code, and a surface energy whose method isn't given above is from the DFT code.", "check_against_measurements": {"summary": "The work of adhesion was compared with published wetting, mostly read at second hand (Harding 1970, Ogino 1973, Li 1992, Gladkikh 2015, and others). Nearly all is of liquid drops, whose works were divided by 0.78, the median ratio of the liquids' measured tensions to the calculated surface energies. On 46 pairs, changes were 0.73 J/m² off, against 0.84 for predicting none, but changes of substrate alone were no better than predicting none, and Fe, Co and Ni on silica came out about 1 J/m² too low. So the least change is supported only for a change of metal. A single contact angle, fitted to all pairs, does better, at 0.60. Pairs that reacted in the laboratory were left out, though some are allowed here, such as Ti on MgO. The angle was not scored, and the height and the barrier are unchecked. Three pairs that were found later, on Y₂O₃ and BaTiO₃, were missed by 0.4 to 0.6 J/m², and leave those figures nearly as they are. Only 16 of the listed crystals were compared, so the rest are unchecked, as are films of Sb, Bi and compounds.", "properties": {"work of adhesion": {"bar": "missed, with an error in a change of 0.73 J/m² where at most 0.45 was allowed, and 73% of signs right where 80% were needed", "least_change_taken_as_resolved": "0.8 J/m²"}}, "failed": {"a work of adhesion's change between two substrates": "an error in a change of 0.68 J/m², against a bar of 0.45 and 0.60 for predicting no change"}}, "work_of_adhesion_J_per_m2": 0.42, "work_to_part_J_per_m2": 0.42, "work_to_part_before_sides_relax_J_per_m2": 0.43, "work_to_part_by_PET_MAD_J_per_m2": 0.06, "given_back_as_sides_relax_J_per_m2": {"film": 0.0, "ceramic": 0.01}, "contact_angle_degrees": 149, "metal_surface_energy_J_per_m2": 2.91, "ceramic_surface_energy_mean_of_both_faces_J_per_m2": 0.23, "first_layer_above_highest_ceramic_atom_angstrom": 3.1, "first_layer_to_nearest_ceramic_atom": {"Ir–Br": {"least_angstrom": 3.09, "mean_angstrom": 3.58, "film_atoms": 17, "film_atoms_near_the_least": 6, "near_means_within_angstrom": 0.35}, "Ir–La": {"least_angstrom": 4.69, "mean_angstrom": 4.98, "film_atoms": 17, "film_atoms_near_the_least": 11, "near_means_within_angstrom": 0.35}, "Ir–O": {"least_angstrom": 5.9, "mean_angstrom": 6.0, "film_atoms": 17, "film_atoms_near_the_least": 17, "near_means_within_angstrom": 0.35}}, "in_the_top_angstrom_of_a_cell_of_the_bare_face": "1 Br", "area_angstrom2": 103.0, "film_principal_strains": [0.0059, -0.0538], "angle_as_laid_between_film_shortest_in_plane_bond_and_face_shortest_repeat_degrees": 10.3, "k_mesh": [3, 3, 1], "electron_barrier_with_HSE06_edges_eV": 2.3, "ceramic_HSE06_gap_on_its_mesh_eV": 5.19, "barrier_range_over_the_middle_atoms_eV": 0.06, "barrier_definition": "The bulk's HSE06 conduction edge, lined up on the electrostatic potential at the slab's middle atoms, less the slab's r²SCAN+rVV10 Fermi level. The range is the span of those atoms' line-ups. That span is between single sites of a thin, relaxed slab, and isn't the mean's error. In 173 test designs the innermost atoms alone moved the mean by at most about 0.25 eV.", "crystals": ["LaOBr is indexed in P4/nmm, with a = 4.143 Å, c = 7.410 Å, as DFT relaxed it. It started from the Crystallography Open Database's entry 1530049, which PET-MAD relaxed first."], "structure_relaxed_by_PET_MAD": {"cell_angstrom": [[4.143, 8.287, 0.0], [-8.287, 8.287, 0.0], [0.0, 0.0, 33.616]], "elements": ["Br", "Br", "Br", "Br", "Br", "Br", "La", "La", "La", "La", "La", "La", "O", "O", "O", "O", "O", "O", "O", "O", "O", "O", "O", "O", "La", "La", "La", "La", "La", "La", "Br", "Br", "Br", "Br", "Br", "Br", "Br", "Br", "Br", "Br", "Br", "Br", "La", "La", "La", "La", "La", "La", "O", "O", "O", "O", "O", "O", "O", "O", "O", "O", "O", "O", "La", "La", "La", "La", "La", "La", "Br", "Br", "Br", "Br", "Br", "Br", "Ir", "Ir", "Ir", "Ir", "Ir", "Ir", "Ir", "Ir", "Ir", "Ir", "Ir", "Ir", "Ir", "Ir", "Ir", "Ir", "Ir", "Ir", "Ir", "Ir", "Ir", "Ir", "Ir", "Ir", "Ir", "Ir", "Ir", "Ir", "Ir", "Ir", "Ir", "Ir", "Ir", "Ir", "Ir", "Ir", "Ir", "Ir", "Ir", "Ir", "Ir", "Ir", "Ir", "Ir", "Ir", "Ir", "Ir", "Ir", "Ir", "Ir", "Ir", "Ir", "Ir", "Ir", "Ir", "Ir", "Ir", "Ir", "Ir", "Ir", "Ir", "Ir", "Ir", "Ir", "Ir", "Ir", "Ir", "Ir"], "positions_angstrom": [[-2.073, 4.141, 5.5], [-2.073, 8.285, 5.5], [-2.073, 12.428, 5.5], [-6.217, 8.285, 5.5], [2.07, 4.141, 5.5], [2.07, 8.285, 5.5], [-4.145, 6.213, 7.087], [-4.145, 10.357, 7.087], [-4.145, 14.5, 7.087], [-0.002, 2.07, 7.087], [-0.002, 6.213, 7.087], [-0.002, 10.357, 7.087], [-0.002, 12.429, 8.278], [-4.146, 8.285, 8.278], [-4.146, 12.429, 8.278], [4.141, 8.285, 8.278], [-0.002, 4.142, 8.278], [-0.002, 8.285, 8.278], [-2.074, 6.214, 8.278], [-2.074, 10.357, 8.278], [-2.074, 14.5, 8.278], [-6.217, 10.357, 8.278], [2.07, 6.214, 8.278], [2.07, 10.357, 8.278], [-2.074, 4.142, 9.472], [-2.074, 8.285, 9.472], [-2.074, 12.429, 9.472], [-6.217, 8.285, 9.472], [2.07, 4.142, 9.472], [2.07, 8.285, 9.472], [-4.143, 6.215, 10.97], [-4.143, 10.359, 10.97], [-4.143, 14.502, 10.97], [0.0, 2.072, 10.97], [-0.0, 6.215, 10.97], [0.0, 10.359, 10.97], [-2.073, 4.151, 13.092], [-2.081, 8.286, 13.089], [-2.076, 12.432, 13.09], [-6.215, 8.286, 13.091], [2.066, 4.136, 13.094], [2.07, 8.288, 13.087], [-4.147, 6.223, 14.597], [-4.149, 10.348, 14.594], [-4.142, 14.504, 14.578], [-0.0, 2.07, 14.568], [-0.013, 6.218, 14.566], [-0.01, 10.36, 14.572], [-0.002, 12.43, 15.785], [-4.147, 8.284, 15.817], [-4.144, 12.429, 15.782], [4.15, 8.298, 15.804], [-0.003, 4.146, 15.816], [-0.008, 8.283, 15.796], [-2.057, 6.221, 15.82], [-2.068, 10.354, 15.796], [-2.078, 14.507, 15.806], [-6.233, 10.35, 15.819], [2.058, 6.213, 15.774], [2.079, 10.364, 15.779], [-2.08, 4.14, 16.983], [-2.068, 8.293, 17.012], [-2.077, 12.431, 16.986], [-6.225, 8.285, 17.018], [2.066, 4.149, 16.97], [2.066, 8.291, 16.961], [-4.139, 6.175, 18.494], [-4.131, 10.357, 18.476], [-4.208, 14.486, 18.483], [-0.085, 2.077, 18.602], [0.078, 6.268, 18.606], [0.037, 10.368, 18.491], [-0.888, 15.751, 21.491], [-1.844, 18.181, 21.493], [5.479, 12.333, 21.503], [3.768, 10.377, 21.4], [2.766, 12.826, 21.5], [1.808, 15.258, 21.495], [0.837, 17.69, 21.473], [-0.143, 20.131, 21.513], [-1.111, 22.573, 21.473], [4.488, 14.758, 21.395], [3.504, 17.21, 21.493], [2.528, 19.65, 21.5], [-2.573, 13.789, 21.492], [-3.535, 16.227, 21.502], [6.186, 16.727, 21.499], [1.081, 10.866, 21.454], [0.098, 13.308, 21.495], [-1.119, 14.252, 23.714], [-2.09, 16.688, 23.706], [-3.076, 19.125, 23.696], [3.512, 8.892, 23.689], [2.542, 11.317, 23.665], [1.566, 13.763, 23.718], [0.59, 16.205, 23.702], [-0.388, 18.638, 23.718], [-1.362, 21.077, 23.706], [4.243, 13.278, 23.699], [3.278, 15.711, 23.681], [2.295, 18.149, 23.709], [1.321, 20.587, 23.71], [-3.801, 14.741, 23.716], [5.942, 15.221, 23.671], [4.976, 17.665, 23.714], [-0.139, 11.818, 23.698], [-1.361, 12.76, 25.902], [-2.336, 15.197, 25.902], [-3.311, 17.635, 25.902], [3.27, 7.398, 25.902], [2.295, 9.835, 25.902], [1.32, 12.272, 25.902], [0.345, 14.71, 25.902], [-0.63, 17.147, 25.902], [-1.605, 19.584, 25.902], [4.001, 11.785, 25.902], [3.026, 14.222, 25.902], [2.051, 16.66, 25.902], [1.076, 19.097, 25.902], [0.101, 21.534, 25.902], [5.707, 13.735, 25.902], [4.732, 16.172, 25.902], [3.757, 18.61, 25.902], [-0.874, 15.685, 28.116], [-1.848, 18.122, 28.116], [5.464, 12.272, 28.116], [3.757, 10.323, 28.116], [2.782, 12.76, 28.116], [1.808, 15.197, 28.116], [0.833, 17.635, 28.116], [-0.142, 20.072, 28.116], [-1.117, 22.509, 28.116], [4.489, 14.71, 28.116], [3.514, 17.147, 28.116], [2.539, 19.584, 28.116], [-2.58, 13.735, 28.116], [-3.555, 16.172, 28.116], [6.195, 16.66, 28.116], [1.076, 10.81, 28.116], [0.101, 13.248, 28.116]]}, "structure_relaxed_by_DFT": {"cell_angstrom": [[4.143, 8.287, 0.0], [-8.287, 8.287, 0.0], [0.0, 0.0, 33.616]], "elements": ["Br", "Br", "Br", "Br", "Br", "Br", "La", "La", "La", "La", "La", "La", "O", "O", "O", "O", "O", "O", "O", "O", "O", "O", "O", "O", "La", "La", "La", "La", "La", "La", "Br", "Br", "Br", "Br", "Br", "Br", "Br", "Br", "Br", "Br", "Br", "Br", "La", "La", "La", "La", "La", "La", "O", "O", "O", "O", "O", "O", "O", "O", "O", "O", "O", "O", "La", "La", "La", "La", "La", "La", "Br", "Br", "Br", "Br", "Br", "Br", "Ir", "Ir", "Ir", "Ir", "Ir", "Ir", "Ir", "Ir", "Ir", "Ir", "Ir", "Ir", "Ir", "Ir", "Ir", "Ir", "Ir", "Ir", "Ir", "Ir", "Ir", "Ir", "Ir", "Ir", "Ir", "Ir", "Ir", "Ir", "Ir", "Ir", "Ir", "Ir", "Ir", "Ir", "Ir", "Ir", "Ir", "Ir", "Ir", "Ir", "Ir", "Ir", "Ir", "Ir", "Ir", "Ir", "Ir", "Ir", "Ir", "Ir", "Ir", "Ir", "Ir", "Ir", "Ir", "Ir", "Ir", "Ir", "Ir", "Ir", "Ir", "Ir", "Ir", "Ir", "Ir", "Ir", "Ir", "Ir"], "positions_angstrom": [[-2.073, 4.141, 5.5], [-2.073, 8.285, 5.5], [-2.073, 12.428, 5.5], [-6.217, 8.285, 5.5], [2.07, 4.141, 5.5], [2.07, 8.285, 5.5], [-4.145, 6.213, 7.087], [-4.145, 10.357, 7.087], [-4.145, 14.5, 7.087], [-0.002, 2.07, 7.087], [-0.002, 6.213, 7.087], [-0.002, 10.357, 7.087], [-0.002, 12.429, 8.278], [-4.146, 8.285, 8.278], [-4.146, 12.429, 8.278], [4.141, 8.285, 8.278], [-0.002, 4.142, 8.278], [-0.002, 8.285, 8.278], [-2.074, 6.214, 8.278], [-2.074, 10.357, 8.278], [-2.074, 14.5, 8.278], [-6.217, 10.357, 8.278], [2.07, 6.214, 8.278], [2.07, 10.357, 8.278], [-2.074, 4.142, 9.472], [-2.074, 8.285, 9.472], [-2.074, 12.429, 9.472], [-6.217, 8.285, 9.472], [2.07, 4.142, 9.472], [2.07, 8.285, 9.472], [-4.143, 6.215, 10.97], [-4.143, 10.359, 10.97], [-4.143, 14.502, 10.97], [0.0, 2.072, 10.97], [0.0, 6.215, 10.97], [0.0, 10.359, 10.97], [-2.068, 4.144, 13.007], [-2.072, 8.285, 13.006], [-2.074, 12.43, 13.005], [-6.217, 8.288, 13.008], [2.069, 4.141, 13.008], [2.073, 8.286, 13.007], [-4.142, 6.215, 14.492], [-4.146, 10.357, 14.494], [-4.146, 14.502, 14.493], [0.0, 2.073, 14.493], [0.001, 6.213, 14.49], [0.002, 10.357, 14.489], [0.002, 12.43, 15.677], [-4.145, 8.284, 15.686], [-4.147, 12.428, 15.683], [4.144, 8.292, 15.692], [0.001, 4.144, 15.706], [0.0, 8.282, 15.686], [-2.064, 6.215, 15.695], [-2.07, 10.356, 15.679], [-2.075, 14.503, 15.682], [-6.223, 10.357, 15.701], [2.067, 6.212, 15.687], [2.077, 10.361, 15.685], [-2.076, 4.142, 16.88], [-2.07, 8.288, 16.876], [-2.071, 12.428, 16.87], [-6.216, 8.283, 16.88], [2.074, 4.146, 16.884], [2.071, 8.288, 16.878], [-4.15, 6.199, 18.382], [-4.129, 10.35, 18.384], [-4.159, 14.497, 18.386], [-0.041, 2.073, 18.463], [0.034, 6.24, 18.458], [0.012, 10.364, 18.38], [-0.88, 15.723, 21.567], [-1.849, 18.154, 21.574], [5.473, 12.305, 21.57], [3.758, 10.357, 21.53], [2.773, 12.796, 21.568], [1.805, 15.23, 21.571], [0.836, 17.667, 21.569], [-0.143, 20.109, 21.57], [-1.118, 22.544, 21.56], [4.485, 14.742, 21.532], [3.508, 17.184, 21.57], [2.532, 19.62, 21.569], [-2.575, 13.765, 21.574], [-3.547, 16.205, 21.573], [6.193, 16.694, 21.565], [1.075, 10.842, 21.561], [0.101, 13.282, 21.568], [-1.115, 14.224, 23.781], [-2.091, 16.662, 23.773], [-3.067, 19.1, 23.774], [3.514, 8.863, 23.767], [2.542, 11.297, 23.762], [1.567, 13.738, 23.776], [0.59, 16.175, 23.776], [-0.384, 18.611, 23.785], [-1.359, 21.05, 23.771], [4.246, 13.249, 23.77], [3.275, 15.686, 23.772], [2.298, 18.125, 23.777], [1.32, 20.562, 23.775], [-3.797, 14.712, 23.784], [5.95, 15.199, 23.762], [4.978, 17.637, 23.775], [-0.139, 11.788, 23.776], [-1.357, 12.735, 25.984], [-2.332, 15.172, 25.984], [-3.307, 17.61, 25.984], [3.274, 7.373, 25.984], [2.299, 9.81, 25.984], [1.324, 12.248, 25.984], [0.349, 14.685, 25.984], [-0.626, 17.122, 25.984], [-1.601, 19.559, 25.984], [4.005, 11.76, 25.984], [3.03, 14.197, 25.984], [2.055, 16.635, 25.984], [1.08, 19.072, 25.984], [0.105, 21.509, 25.984], [5.711, 13.71, 25.984], [4.736, 16.147, 25.984], [3.761, 18.584, 25.984], [-0.87, 15.66, 28.198], [-1.844, 18.097, 28.198], [5.467, 12.248, 28.198], [3.761, 10.298, 28.198], [2.786, 12.735, 28.198], [1.811, 15.172, 28.198], [0.836, 17.61, 28.198], [-0.138, 20.047, 28.198], [-1.113, 22.484, 28.198], [4.492, 14.685, 28.198], [3.518, 17.122, 28.198], [2.543, 19.56, 28.198], [-2.576, 13.71, 28.198], [-3.551, 16.147, 28.198], [6.199, 16.635, 28.198], [1.08, 10.785, 28.198], [0.105, 13.222, 28.198]]}, "run_times": ["search of a film's placings with PET-MAD (140 atoms): 100 s on 16 vCPUs (AMD EPYC).", "r²SCAN+rVV10 relaxation of a slab, 5 runs (68 to 140 atoms): 25 to 651 s each on 16 vCPUs (AMD EPYC, Intel Xeon).", "r²SCAN+rVV10 relaxation of a joined cell (140 atoms): 1,877 s on 32 vCPUs (Intel Xeon).", "r²SCAN+rVV10 relaxation of a bare slab, 2 runs (72 atoms): 119 to 154 s each on 16 vCPUs (AMD EPYC, Intel Xeon).", "r²SCAN+rVV10 relaxation of a bare film in the DFT code, 2 runs (68 atoms): 286 to 953 s each on 16 vCPUs (Intel Xeon).", "r²SCAN+rVV10 single point of a crystal (6 atoms): 3 s on 16 vCPUs (AMD EPYC).", "HSE06 single point of a crystal (6 atoms): 8 s on 16 vCPUs (AMD EPYC).", "r²SCAN+rVV10 single point of a joined cell (140 atoms): 174 s on 32 vCPUs (Intel Xeon)."]}